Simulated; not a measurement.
{"what": "The least recoil energy that knocks SiF off a surface, as in sputtering and in the ion step of plasma atomic layer etching", "surface": "Si(110), with one H on each top Si atom, then modified (H replaced by F: 3 in the cell, or 2.4 per nm²)", "kick": "It's given to the group SiF, led by its Si, along the outward normal. All its atoms get the same velocity, whereas a real collision usually hits one. Of a recoil of the Si alone, only 60% would be the motion of the group as a whole, so its threshold could be quite different.", "series": "Other records change the material, its ending, the modifier, its coverage, the kicked atoms or the angle.", "method": "Born–Oppenheimer molecular dynamics in plane-wave PAW DFT, with r²SCAN in VASP, a cutoff of 400 eV and no dipole correction. It has a shifted 2×2 mesh, Gaussian smearing of 0.08 eV, whose free energy it follows, and the PAW files F, H and Si.", "search": "The kicked atoms are given one common velocity, and the rest start still, at 0 K. Velocity Verlet moves them on VASP's forces, with no thermostat and a time step that keeps each move under about 0.1 Å. As bonds stretch, the electrons are solved again from spin-polarised starts, and a lower state is taken. A trial near the threshold then goes back to about where that state became the lower. The energy that it still gains is added to the outward motion of the kicked atoms and their ligands. A trial ends once the leading atom has turned back, or has come clear, with whatever it carries, by 2.5 Å more than the covalent radii's sum and at least 4 Å, or by 0.8 Å less once it's over the whole slab and pulled by under 0.2 eV/Å. One that does neither in 1.6 ps or 700 steps, or that nears the slab's next image, counts as not leaving. One that is clear counts as leaving if it has energy to spare. That is its kinetic energy along the normal, less the binding that remains and the numerical drift of the total energy, of which a hot molecule, or one with atoms that weren't kicked, is charged only its rise's share. The binding comes from the slab and the fragment calculated apart, each neutral and as it stands. Kicks are tried until one that takes it off and one that doesn't lie within 6%. That assumes that a stronger kick never does less, which can fail where the atom runs into others or can take them with it. Where that seemed likely, a weaker kick was tried too.", "limits": "This is one site and one direction, and counts only the first flight. What leaves is taken to be neutral, and the electrons stay in their lowest state that was found. Their total spin is free to change, which a real flight may be too quick for, and would then cost more. There are no vibrations, which would spread the threshold, and no spin–orbit coupling, which would lower it for a heavy open-shell atom. It isn't the ion energy at which sputtering begins, since an ion passes on only part of its energy, and that has to be turned outwards.", "check_against_measurements": "Three thresholds in r²SCAN were checked against electron-beam damage. A threshold's largest part is the energy to free an atom, which was checked by 24 elements' cohesive energies, without zero-point or spin–orbit terms. In r²SCAN those are a mean of 0.36 eV (6%) off, and the differences between elements 0.51 eV (25%), of which 94% have the right sign. The three thresholds meet the marks that were set beforehand, but those differences miss theirs, of 20%, so a comparison between elemental solids is rough. Si's own cohesive energy is 4.67 eV, 0.2% over its sublimation enthalpy at 298 K (CODATA, 1989). Its bonds to other elements weren't checked.", "slab": "F₃H₂₁Si₆₀, over 125 Å². The slab was cut from the bulk crystal, with 5 atomic layers and an H-capped back. The lowest layer and its H are held. The modified layer is the lowest, in r²SCAN+rVV10 in our DFT code, of those that learned potentials proposed after 6,195 trial structures. A plasma leaves a layer that is less ordered, and often thicker. Its lattice is r²SCAN+rVV10's, from our DFT code. Its free atoms were relaxed in r²SCAN in VASP, to a largest force of 0.04 eV/Å.", "threshold_in_r²SCAN": {"eV": 9.6, "between_eV": [9.547, 10.07], "found": "where the spare energy vanishes, by interpolation", "the_Si_leaves_just_above_it_as": "SiF", "ratio_to_the_frozen_removal_energy": 1.45, "note": "After a kick of 9.547 eV, SiF comes clear, but too slowly along the normal to get away. It then still has 0.5 eV of sideways motion, and wasn't followed further, so it might bounce off, and a kick under this threshold remove it in the end."}, "the_kicked_atoms": {"about": "In r²SCAN, before the kick. Bonds are judged by distance, up to 1.25 times the covalent radii's sum, but none is counted between a compound's cations, and only one for an H on a non-metal. Bader's charges scatter by about 0.1 e between like atoms, and divide a bond between the host's own atoms unreliably.", "kicked_mass_Da": 47.1, "depth_of_the_Si_under_the_highest_atom_Å": 1.31, "bonds_to_the_rest_Å": {"Si–Si": [2.34, 2.34, 2.35]}, "bonds_within_the_group_Å": {"Si–F": [1.63]}, "Bader_charges_e": {"the_kicked_Si": 0.71, "the_whole_group": -0.15, "mean_of_the_atoms_that_hold_it": {"Si": 0.48}}, "the_slab's_gap_on_these_k_points_eV": 2.08}, "frozen_removal_energy": {"about": "The energy to take the kicked atoms far away with every atom frozen, theirs and the slab's, as single points on the r²SCAN structure. The slab and the free atoms are each neutral, and each the lowest that a few starting spins led to. The other methods start from r²SCAN's electronic states, and only rVV10 has long-range dispersion. Nothing relaxes, so it's more than a desorption energy.", "eV": {"r²SCAN": 6.61, "r²SCAN+rVV10": 6.79, "PBEsol": 6.55, "RPBE": 5.8, "HSE06": 6.64}, "the_methods": "agree that it costs energy", "spread_eV": 0.98, "spread_%_of_r²SCAN's": 14.9, "moments_in_r²SCAN_μB": {"free SiF": 1, "the slab that is left": 1.0}}, "trials_in_r²SCAN": [{"kick_eV": 9.547, "outcome": "SiF comes clear, but would fall back", "after_fs": 161, "steps_calculated": 116, "highest_rise_of_the_group's_centre_Å": 3.93, "kinetic_energy_along_the_normal_eV": 0.1, "binding_that_remains_eV": 0.12, "spare_eV": -0.06, "gained_by_changes_of_spin_state_eV": 0.01, "drift_of_the_total_energy_%_of_the_kick": 1.2}, {"kick_eV": 10.07, "outcome": "SiF leaves", "after_fs": 125, "steps_calculated": 90, "highest_rise_of_the_group's_centre_Å": 4.11, "kinetic_energy_along_the_normal_eV": 0.69, "binding_that_remains_eV": 0.13, "spare_eV": 0.52, "gained_by_changes_of_spin_state_eV": 0.02, "drift_of_the_total_energy_%_of_the_kick": 0.8}], "the_slowest_flight_that_left": {"about": "In r²SCAN, after the kick of 10.07 eV. The rise, the kinetic energy and the pull are along the normal, for the centre of mass of the kicked atoms with any ligands that hung on them, less any that have broken away. Their moment is that within the PAW spheres, which hold only part of it.", "columns": ["fs", "rise_Å", "kinetic_energy_eV", "the_cell's_potential_energy_eV", "pull_back_eV_per_Å", "moment_μB"], "rows": [[8.34, 0.53, 9.1, 0.93, 3.18, 0.0], [17.09, 1.03, 7.2, 2.53, 4.1, 0.0], [27.59, 1.56, 5.03, 4.37, 4.05, 0.0], [39.59, 2.05, 3.43, 5.7, 2.69, 0.15], [53.09, 2.51, 2.4, 6.39, 1.91, 0.08], [71.09, 3.02, 1.6, 7.07, 1.14, 0.08], [92.09, 3.51, 1.06, 7.33, 1.04, 0.14], [119.09, 4.01, 0.71, 7.67, 0.3, 0.28]], "hardest_pull_eV_per_Å": 4.19, "at_a_rise_of_Å": 1.34, "as_SiF_comes_clear": {"angle_from_the_normal_deg": 37, "kinetic_energy_of_its_sideways_motion_eV": 0.4, "kinetic_energy_of_its_rotation_and_vibration_eV": 0.54, "kinetic_energy_of_the_slab_eV": 0.8, "largest_move_of_an_atom_of_the_slab_Å": 0.56}}, "tests_of_the_method": {"The frozen removal energy in r²SCAN on a Γ-centred 3×3 mesh": {"eV": 6.59, "difference_eV": -0.01, "difference_%": -0.2}}, "structure": {"about": "In Å, with atoms counted from 0.", "cell": [[11.531, 0.0, 0.0], [0.0, 10.872, 0.0], [0.0, 0.0, 24.2]], "symbols": ["Si", "Si", "Si", "Si", "Si", "Si", "Si", "Si", "Si", "Si", "Si", "Si", "H", "H", "H", "H", "H", "H", "H", "H", "H", "H", "H", "H", "Si", "Si", "Si", "Si", "Si", "Si", "Si", "Si", "Si", "Si", "Si", "Si", "Si", "Si", "Si", "Si", "Si", "Si", "Si", "Si", "Si", "Si", "Si", "Si", "Si", "Si", "Si", "Si", "Si", "Si", "Si", "Si", "Si", "Si", "Si", "Si", "Si", "Si", "Si", "Si", "Si", "Si", "Si", "Si", "Si", "Si", "Si", "Si", "H", "H", "F", "H", "H", "H", "H", "F", "H", "H", "F", "H"], "positions": [[9.609, 4.077, 3.214], [9.609, 9.513, 3.214], [1.922, 4.077, 3.214], [1.922, 9.513, 3.214], [5.766, 4.077, 3.214], [5.766, 9.513, 3.214], [7.687, 0.0, 3.214], [7.687, 5.436, 3.214], [0.0, 0.0, 3.214], [0.0, 5.436, 3.214], [3.844, 0.0, 3.214], [3.844, 5.436, 3.214], [9.609, 3.203, 2.0], [9.609, 8.639, 2.0], [1.922, 3.203, 2.0], [1.922, 8.639, 2.0], [5.766, 3.203, 2.0], [5.766, 8.639, 2.0], [7.687, 0.874, 2.0], [7.687, 6.31, 2.0], [0.0, 0.874, 2.0], [0.0, 6.31, 2.0], [3.844, 0.874, 2.0], [3.844, 6.31, 2.0], [0.001, 6.794, 5.129], [0.001, 1.36, 5.127], [3.844, 6.794, 5.128], [3.844, 1.36, 5.127], [7.688, 6.795, 5.126], [7.688, 1.36, 5.126], [9.609, 2.718, 5.127], [9.61, 8.153, 5.128], [1.923, 2.719, 5.129], [1.923, 8.153, 5.126], [5.766, 2.718, 5.127], [5.765, 8.153, 5.127], [1.923, 9.518, 7.042], [1.923, 4.077, 7.05], [5.765, 9.512, 7.047], [5.765, 4.076, 7.047], [9.612, 9.512, 7.047], [9.612, 4.076, 7.047], [0.001, 5.437, 7.049], [0.001, 0.002, 7.046], [3.844, 5.437, 7.049], [3.845, 0.003, 7.046], [7.689, 5.431, 7.042], [7.689, -0.005, 7.041], [3.843, 1.36, 8.966], [3.847, 6.793, 8.972], [7.689, 1.356, 8.959], [7.689, 6.794, 8.959], [0.004, 1.36, 8.966], [0.0, 6.793, 8.972], [1.924, 8.153, 8.957], [1.924, 2.724, 8.975], [5.768, 8.155, 8.967], [5.769, 2.718, 8.967], [9.61, 8.155, 8.967], [9.609, 2.718, 8.967], [5.758, 4.078, 10.887], [5.761, 9.511, 10.89], [9.62, 4.077, 10.886], [9.616, 9.511, 10.89], [1.924, 4.093, 10.886], [1.923, 9.539, 10.854], [3.852, 10.871, 10.884], [3.845, 5.433, 10.888], [7.689, 10.844, 10.86], [7.689, 5.407, 10.857], [-0.005, 10.871, 10.884], [0.001, 5.433, 10.887], [3.841, 0.874, 12.093], [5.764, 3.199, 12.091], [7.688, 11.818, 12.164], [0.006, 11.745, 12.093], [1.923, 3.215, 12.093], [-0.001, 6.309, 12.093], [9.614, 8.635, 12.096], [7.689, 6.382, 12.161], [9.614, 3.199, 12.091], [3.848, 6.309, 12.094], [1.922, 8.572, 12.162], [5.764, 8.635, 12.096]], "held_atoms": [0, 1, 2, 3, 4, 5, 6, 7, 8, 9, 10, 11, 12, 13, 14, 15, 16, 17, 18, 19, 20, 21, 22, 23], "kicked_atoms": [65, 82], "direction_of_the_kick": [0, 0, 1], "moves_of_over_0.2_Å_by_the_end_of_the_trial_at_10.07_eV": {"Si 43": [0.01, 0.03, 0.3], "Si 45": [-0.01, 0.02, 0.29], "Si 48": [-0.04, -0.14, 0.32], "Si 52": [0.04, -0.23, 0.41], "Si 55": [-0.03, -0.2, 0.17], "Si 61": [0.01, -0.11, 0.19], "Si 65": [-0.02, 0.08, 4.36], "Si 66": [0.03, -0.12, 0.33], "Si 70": [-0.01, -0.04, 0.56], "H 72": [0.03, -0.12, 0.34], "H 75": [-0.13, 0.06, 0.48], "H 78": [-0.16, -0.15, 0.1], "F 82": [-0.12, 2.55, 3.75], "H 83": [0.13, -0.14, 0.16]}}, "run_times": ["r²SCAN relaxation in VASP (84 atoms): 318 s on 32 vCPUs (AMD EPYC).", "single point in VASP (r²SCAN), 6 runs (82 to 84 atoms): 86 to 676 s each on 32 vCPUs (AMD EPYC, Intel Xeon).", "single points of a free atom or molecule in VASP, in several spin states (r²SCAN), 3 runs (2 atoms): 34 to 63 s each on 16 vCPUs (AMD EPYC, Intel Xeon).", "a leg of a r²SCAN trajectory in VASP, 4 runs (84 atoms): 2,734 to 4,614 s each on 32 vCPUs (AMD EPYC).", "single points in VASP (r²SCAN, r²SCAN+rVV10, PBEsol, RPBE), 2 runs (82 to 84 atoms): 135 to 658 s each on 32 vCPUs (AMD EPYC).", "single points of a free atom or molecule in VASP, in several spin states (r²SCAN, r²SCAN+rVV10, PBEsol, RPBE) (2 atoms): 69 s on 16 vCPUs (AMD EPYC).", "r²SCAN single point in VASP, with Bader's charges by critic2 (84 atoms): 92 s on 32 vCPUs (AMD EPYC).", "single points in VASP (r²SCAN, HSE06), 2 runs (82 to 84 atoms): 849 to 1,212 s each on 32 vCPUs (AMD EPYC, Intel Xeon).", "single points of a free atom or molecule in VASP, in several spin states (r²SCAN, HSE06) (2 atoms): 80 s on 16 vCPUs (AMD EPYC)."]}